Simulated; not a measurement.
{"formula": "TmCd3", "space_group": "Cmcm", "property": "relaxed structure and formation energy", "method": {"name": "r²SCAN", "program": "our DFT code", "known_error": "On compounds of trivalent lanthanides with 4f in the core in our tests, it missed measured volumes by 1.5% and five formation enthalpies by 0.1 eV per atom on average. Its competing phases and elements may have used one too. Put on one zero, their energies agreed within 0.13 meV per atom in nine of ten, but about one magnetic run in fifty ended in another state."}, "notes": ["A learned potential took the relaxation's first steps, and DFT finished it. No distortion of lower symmetry was looked for, except any that an order of spins or orbitals brings, so the crystal may be unstable against one.", "The hull is built from a list of measured and predicted phases of these elements, in the same method. Most of those were relaxed by a learned potential and then loosely by DFT, which in a few left the potential's cell as it was.", "The states at the Fermi level are averaged over about 0.1 eV.", "A label such as Cd1 counts that element's sites, in the structure's order.", "The formation energy is relative to hcp Tm (taken without spin, though weak 5d moments would lower it by about 25 meV per atom) and hcp Cd.", "Tm is calculated as trivalent, with its 4f electrons held in the core, so their moment and levels are left out. Its PAW file is pslibrary's, regenerated with an added f projector that was set by agreement with VASP.", "Holding 4f in the core leaves false steps in formation energy from one lanthanide to the next. The energy above the hull mostly cancels these steps. A frozen 4f shell overstates the lanthanides' contraction. In our r²SCAN tests against measured cells, insulators' volumes were typically 2% too large with Pr or Nd and 1 to 2% too small with Dy to Tm, against 0.5% too large with Y, La or Lu."], "values": {"formation_energy_eV_per_atom": -0.298, "energy_above_hull_meV_per_atom": 0, "band_gap_eV": 0.0, "states_at_fermi_level_per_eV_per_atom": 0.4, "unenhanced_sommerfeld_coefficient_mJ_per_K2_per_mol_of_atoms": 0.94, "density_g_per_cm3": 9.28, "volume_Å3_per_atom": 22.64, "magnetic_order_without_4f_moments": "none", "dimensions_of_bonding": 3, "is_polar": false, "nearest_neighbours_Å": {"Cd–Cd": 2.97, "Tm–Cd": 3.14}, "neighbours": {"Tm": "12 Cd at 3.14 to 3.58 Å and 2 Tm at 3.70 Å", "Cd1": "8 Cd (4 at 2.97, 2 at 3.16 and 2 at 3.28 Å) and 4 Tm (2 at 3.14 and 2 at 3.58 Å) [distorted anticuboctahedron]", "Cd2": "7 Cd at 2.97 to 3.28 Å and 4 Tm (3 at 3.16 and 1 at 3.28 Å)"}, "lowest_mixture_of_other_formulas": [{"formula": "TmCd5", "space_group": "C2/m", "share_of_atoms": 0.5, "formation_energy_eV_per_atom": -0.204, "structure_is_by_analogy": true}, {"formula": "TmCd2", "space_group": "P6/mmm", "share_of_atoms": 0.5, "formation_energy_eV_per_atom": -0.345, "structure_is_from": "the Materials Project"}], "energy_above_that_mixture_meV_per_atom": -24}, "measured": ["Measured at an unlisted temperature: a = 7.103 Å, b = 10.617 Å and c = 4.795 Å (Bruzzone et al., Journal of the Less-Common Metals 30, 361, 1973; COD 1524116). The relaxed volume is 0.2% larger. In the measured cell, the relaxed fractional coordinates put every atom within 0.02 Å of its measured place.", "Measured: volume 22.60 Å³/atom (diffraction)."], "structure": {"cell": {"a": 7.092, "b": 10.674, "c": 4.785}, "sites": [["Tm", "4c", 0, 0.1325, 0.25], ["Cd", "4c", 0, 0.677, 0.25], ["Cd", "8g", 0.2149, 0.4047, 0.25]], "relaxed_in": "r²SCAN", "before_relaxation": {"source": "a measured one from the Crystallography Open Database", "space_group": "Cmcm", "cell": {"a": 7.103, "b": 10.617, "c": 4.795}, "sites": [["Tm", "4c", 0, 0.1321, 0.25], ["Cd", "4c", 0, 0.6751, 0.25], ["Cd", "8g", 0.2129, 0.405, 0.25]]}}, "notes_on_the_results": {"notes": ["Only estimates put some other structures of this formula higher, so one may still be lower. They rest on stored DFT results in VASP's r²SCAN, shifted by a fit to the scale of our DFT code's r²SCAN. Only the shift depends on structures that a learned potential relaxed. The nearest are in space groups P6_3/mmc and Fm-3m, and are estimated to lie about 10 and 25 meV per atom higher.", "The relaxed crystal is itself among the listed phases, one from the Materials Project, and the Materials Project or the COD lists a sample in its space group.", "No lower state came from starting with parallel or opposed spins."]}, "run_times": {"relaxation_and_ground_state": ["Our DFT code, r²SCAN single point, 9 runs (8 atoms): from 9 s (192 k-points, light settings) to 37 s (576 k-points) on 4 vCPUs (AMD EPYC), summing to 3.1 min.", "Our DFT code, r²SCAN single point, 4 runs (16 atoms, spin-polarised, light settings): from 10 s to 17 s (both of those: 96 k-points) on 16 vCPUs (AMD EPYC), summing to 56 s.", "Our DFT code, r²SCAN relaxation, 2 runs (8 atoms): 9 s (216 k-points, 6 steps) and 14 s (576 k-points, 5 steps) on 16 vCPUs (AMD EPYC).", "Our DFT code, r²SCAN single point with band energies (8 atoms, 252 k-points, bands at 211 k-points): 11 s on 16 vCPUs (AMD EPYC).", "Together these used 37 vCPU-minutes."]}}